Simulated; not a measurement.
{"material": "amorphous Nb₂O₅", "defect": "Si in place of Nb", "method": "These results are calculated by density functional theory, in the hybrid HSE06 unless a key names another functional. The film is modelled by 6 periodic cells, with no surface, which were chosen from 8 for a low energy and a wide gap. First the learned potential PET-MAD-S 1.6 quenched them from the melt at about 60 K/ps, with springs to keep hot anions from pairing. r²SCAN then aged each by keeping whichever of over 100 local disturbances lowered it, and r²SCAN+rVV10 relaxed it to zero stress. Plain r²SCAN then relaxed its atoms once more. Each site is a random Nb atom of a cell. The film only relaxes about the defect, and isn't melted or annealed with it, so an impurity that was there during growth may be bonded otherwise. Our plane-wave PAW DFT code relaxed each charge at fixed volume and spin, first in r²SCAN (500 eV) from distorted starts and from the neighbouring charges' structures, and then in HSE06 (450 eV) from the best of those, at Γ. Spin–orbit coupling and zero-point motion are left out. Charged cells have Kumagai and Oba's correction, and vertical levels that of Gake et al., both in our own code, with the film's dielectric constants from perturbation theory in r²SCAN, at Γ in one to three of its cells.", "known_error": "In our tests, mostly on vacancies, H and main-group guests in oxides and nitrides, a site's thermodynamic level in HSE06 moved by 0.05 eV in VASP at the same structures (root mean square), by 0.2 in a cell four times as large, and by 0.2 with 60% more starts, which moved a mean of six sites by 0.1. Most hardly moved, and a few by 1 eV or more. Those starts moved HSE06's vertical levels by 0.4 eV, and formation energies in both HSE06 and r²SCAN by 0.2, apart from two sites in Si₃N₄. Where we compared them, HSE06's gaps of such cells lay from about 1.5 eV under measured ones (SiO₂ and AlN) to about 1 over (Nb₂O₅), so whether a level near an edge is in a real film's gap isn't settled.", "check_against_measurements": "In HSE06, eleven vertical levels in amorphous oxides were 0.9 eV from measured absorption, photoemission and detrapping energies (root mean square), which misses our bar of 0.6, though an absorption also has the attraction that these leave out. The error in a change was 1.2 eV, against 2.1 for predicting none. HSE06's thermodynamic levels in two silicate glasses failed against redox potentials in melts: under 80% of pairs were in order, and changes were worse than predicting none. A melt compensates each charge and these cells don't, and the errors follow the defect's charge, by about 1 eV for each unit.", "warnings": ["Some of these results are doubtful; see the notes after them."], "definitions": "A level is the Fermi level at which two relaxed charges are equal in energy, whatever barrier lies between them. A vertical level keeps the atoms of its first charge, and has no attraction between electron and hole. Each method's edges are its own highest filled and lowest empty levels of the same cell with nothing added. They can be tail states, and they and the film's own traps can lie on the miscoordinated atoms that a fast quench leaves. U is the level at which a charge gains an electron less that at which it loses one. It is given only at sites where every carrier is on or beside the defect, and the spin on the Si changes in both steps with no bond between anions made or broken, so its mean needn't be the difference of the mean levels. A carrier counts as spread if under about half of it lies in a sphere of 15 atoms' volume. So small a cell can't hold a shallow, hydrogen-like state. A state with no unpaired electron is spin-restricted. Each method has its own state of each charge, which is the lowest that it found, except that one with a spread carrier has to be 0.7 eV lower to count, and one with a carrier trapped elsewhere 0.5 eV. Charges that weren't tried can be lower, as the film itself can trap further carriers. A bond is any contact within 0.45 Å of the covalent radii's sum that no third atom bridges at over 80°. Formation energies have the Fermi level at the method's own valence edge, and exchange atoms with Si and bcc Nb. They leave out what the glass itself gained, where undoing the defect shows a gain. If the Si held all the change, its formal valence would be the charge plus 5.", "charges_tried": ["0", "−1", "−2", "−3"], "sites": 6, "levels": [{"charges": "0/−1", "above_valence_edge_in_hse06_ev": {"mean": 1.09, "standard_deviation": 0.22, "sites": 6}, "below_conduction_edge_in_hse06_ev": {"mean": 3.22, "standard_deviation": 0.29, "sites": 6}, "above_valence_edge_by_site_in_hse06_ev": [1.33, 1.27, 0.84, 1.24, 0.86, 1.0], "above_valence_edge_where_all_carriers_are_on_or_beside_the_defect_in_hse06_ev": {"mean": 1.01, "standard_deviation": 0.23, "sites": 4}, "above_valence_edge_in_r2scan_ev": {"mean": 0.5, "standard_deviation": 0.19, "sites": 6}, "notes_on_hse06": ["At 4 of the 6 sites the spin changes on the atoms beside the Si, and hardly on the Si itself.", "At 2 of the 6 sites a carrier lies mainly on the film's atoms beyond the defect's first neighbours at charge 0, in a trap that the film has anyway or that the defect made."]}, {"charges": "−1/−2", "above_valence_edge_in_hse06_ev": {"mean": 4.0, "standard_deviation": 0.09, "sites": 6}, "below_conduction_edge_in_hse06_ev": {"mean": 0.32, "standard_deviation": 0.11, "sites": 6}, "above_valence_edge_by_site_in_hse06_ev": [4.06, 3.91, 4.02, 4.1, 4.03, 3.87], "above_valence_edge_in_r2scan_ev": {"mean": 3.22, "standard_deviation": 0.08, "sites": 6}, "notes_on_hse06": ["At all 6 sites a carrier lies mainly on the film's atoms beyond the defect's first neighbours at charge −2, in a trap that the film has anyway or that the defect made."]}, {"charges": "−2/−3", "above_valence_edge_in_hse06_ev": {"mean": 4.11, "standard_deviation": 0.06, "sites": 6}, "below_conduction_edge_in_hse06_ev": {"mean": 0.2, "standard_deviation": 0.04, "sites": 6}, "above_valence_edge_by_site_in_hse06_ev": [4.1, 4.04, 4.21, 4.05, 4.14, 4.12], "above_valence_edge_in_r2scan_ev": {"mean": 3.3, "standard_deviation": 0.04, "sites": 4}, "notes_on_hse06": ["At all 6 sites a carrier lies mainly on the film's atoms beyond the defect's first neighbours at charge −2 and −3, in a trap that the film has anyway or that the defect made."]}, {"charges": "−1/−3", "above_valence_edge_in_hse06_ev": {"mean": 4.05, "standard_deviation": 0.06, "sites": 6}, "below_conduction_edge_in_hse06_ev": {"mean": 0.26, "standard_deviation": 0.07, "sites": 6}, "above_valence_edge_by_site_in_hse06_ev": [4.08, 3.98, 4.11, 4.07, 4.09, 3.99], "above_valence_edge_in_r2scan_ev": {"mean": 3.25, "standard_deviation": 0.03, "sites": 4}, "notes_on_hse06": ["At all 6 sites a carrier lies mainly on the film's atoms beyond the defect's first neighbours at charge −3, in a trap that the film has anyway or that the defect made."]}], "vertical_levels": [{"from_charge": "0", "to_charge": "−1", "above_valence_edge_in_hse06_ev": {"mean": 3.13, "standard_deviation": 0.36, "sites": 4}, "below_conduction_edge_in_hse06_ev": {"mean": 1.2, "standard_deviation": 0.38, "sites": 4}, "above_valence_edge_by_site_in_hse06_ev": [3.05, null, 2.92, null, 3.66, 2.88], "notes_on_hse06": ["At 2 of the 6 sites there is no value, as a carrier lay away from the defect, the orbital nearest the gap wasn't the defect's, the changed state wasn't found on it, or a calculation failed. The mean leaves such sites out."]}, {"from_charge": "−1", "to_charge": "0", "above_valence_edge_in_hse06_ev": {"mean": 0.01, "sites": 1}, "below_conduction_edge_in_hse06_ev": {"mean": 4.22, "sites": 1}, "above_valence_edge_by_site_in_hse06_ev": [0.01, null, null, null, null, null], "notes_on_hse06": ["At 5 of the 6 sites there is no value, as a carrier lay away from the defect, the orbital nearest the gap wasn't the defect's, the changed state wasn't found on it, or a calculation failed. The mean leaves such sites out."]}], "states_in_hse06": [{"charge": "0", "sites_by_where_its_carriers_lie": {"on or beside the defect": 4, "some trapped elsewhere in the film": 2}, "sites_where_it_is_the_lowest_of_the_charges_tried_somewhere_in_the_gap": 6, "sites_by_unpaired_electrons": {"1": 6}, "sites_by_element_with_most_spin": {"O": 6}, "the_guests_spin_and_bonds_are_of": "the 4 of these sites with no carrier elsewhere", "spin_on_the_added_Si_where_the_state_has_unpaired_electrons": {"mean": -0.01, "standard_deviation": 0.0, "sites": 4}, "bonds_of_the_added_Si": {"O": {"mean_number": 5.0, "mean_length_angstrom": 1.72}}, "formation_energy_in_r2scan_ev": {"mean": 2.58, "standard_deviation": 0.45, "sites": 6}}, {"charge": "−1", "sites_where_it_is_the_lowest_of_the_charges_tried_somewhere_in_the_gap": 6, "sites_by_unpaired_electrons": {"0": 6}, "bonds_of_the_added_Si": {"O": {"mean_number": 4.5, "mean_length_angstrom": 1.68}}, "formation_energy_in_r2scan_ev": {"mean": 3.08, "standard_deviation": 0.38, "sites": 6}}, {"charge": "−2", "sites_by_where_its_carriers_lie": {"some trapped elsewhere in the film": 6}, "sites_where_it_is_the_lowest_of_the_charges_tried_somewhere_in_the_gap": 5, "sites_by_unpaired_electrons": {"1": 6}, "sites_by_element_with_most_spin": {"Nb": 6}, "spin_on_the_added_Si_where_the_state_has_unpaired_electrons": {"mean": 0.0, "standard_deviation": 0.0, "sites": 6}, "bonds_of_the_added_Si": {"O": {"mean_number": 4.5, "mean_length_angstrom": 1.68}}, "formation_energy_in_r2scan_ev": {"mean": 6.29, "standard_deviation": 0.41, "sites": 6}}, {"charge": "−3", "sites_by_where_its_carriers_lie": {"some trapped elsewhere in the film": 6}, "sites_where_it_is_the_lowest_of_the_charges_tried_somewhere_in_the_gap": 6, "sites_by_unpaired_electrons": {"2": 4, "0": 2}, "sites_by_element_with_most_spin": {"Nb": 4}, "spin_on_the_added_Si_where_the_state_has_unpaired_electrons": {"mean": 0.0, "standard_deviation": 0.0, "sites": 4}, "bonds_of_the_added_Si": {"O": {"mean_number": 4.5, "mean_length_angstrom": 1.68}}, "formation_energy_in_r2scan_ev": {"mean": 9.62, "standard_deviation": 0.41, "sites": 4}}], "film": {"cells": 6, "atoms_in_a_cell": {"Nb": 30, "O": 75}, "atoms_of_all_its_cells_by_number_of_bonds_in_r2scan": {"Nb": {"4": 2, "5": 55, "6": 112, "7": 11}, "O": {"1": 3, "2": 316, "3": 127, "4": 4}}, "density_in_r2scan_rvv10_g_per_cm3": 4.32, "static_dielectric_constant_in_r2scan": 28.46, "electronic_dielectric_constant_in_r2scan": 4.97, "gap_in_hse06_ev": 4.31, "gap_in_r2scan_ev": 3.21, "cells_found_to_trap_one_hole_stably_with_nothing_added_in_hse06": "6 of 6", "level_of_that_hole_above_valence_edge_in_hse06_ev": {"mean": 1.13, "standard_deviation": 0.15, "sites": 6}, "cells_found_to_trap_one_electron_stably_with_nothing_added_in_hse06": "6 of 6", "level_of_that_electron_above_valence_edge_in_hse06_ev": {"mean": 3.94, "standard_deviation": 0.12, "sites": 6}}, "notes_on_the_results": {"warnings": ["A later check found that this learned potential's quench tends to leave Nb₂O₅ too open. We haven't tested how that affects the defects."]}, "run_times": ["a batch of r²SCAN relaxations in our DFT code, 123 runs (105 atoms): 14 to 1,062 s each on 16 vCPUs (AMD EPYC, Intel Xeon).", "a batch of HSE06 relaxations in our DFT code, 50 runs (105 atoms): 58 to 1,191 s each on 16 vCPUs (AMD EPYC, Intel Xeon).", "a batch of HSE06 single points in our DFT code, 4 runs (105 atoms): 44 to 128 s each on 16 vCPUs (AMD EPYC)."]}